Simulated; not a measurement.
{"formula": "Y2In2Al", "space_group": "P4/mbm", "property": "optical response and colour of a metal", "method": {"name": "r²SCAN", "program": "dft", "known_error": "In our tests on 21 metals, its reflectance near 633 nm missed the measured one by 4 percentage points in the median, but by 19 to 28 in copper, TiN and AuAl₂, and in an earlier test by 38 in VN."}, "notes": ["The spectrum is that of independent particles, without local fields or spin–orbit coupling. The free electrons' damping isn't calculated, but taken as 0.1 eV. The transitions between bands are smeared by 0.1 eV, and their lifetimes, which would smooth peaks and dips, are left out.", "A reflectance is a flat surface's at normal incidence, and the colour is that of its mirror reflection in daylight. They and ε are means over polarisations. The film is free-standing and has that mean ε, and the sunlight is AM1.5G. The sphere is far smaller than the wavelength, and a value for a range is a mean over photon energy.", "The lowest plasmon is taken as the first energy at which ε₁ rises through zero with an ε₂ under 2, or under 5 if that zero is sharp. The strongest peak of energy loss can lie far higher. Over 8 eV ε₁ often grazes zero, so the plasmon can be many eV wide, and another zero could have counted. Its energy hasn't been tested against measurement."], "values": {"unscreened_plasma_energy_of_free_electrons_eV": 3.6, "polarisation_of_plasmon_and_onset": "none, as they are those of the mean ε", "lowest_plasmon_eV": 12.68, "interband_onset_eV": null, "reflectance_percent": {"450 nm": 51, "550 nm": 54, "633 nm": 54, "650 nm": 54}, "permittivity_at_633_nm": {"ε1": 0.43, "ε2": 22}, "interband_ε2": {"0.5 eV": 46, "0.75 eV": 35, "1 eV": 33, "1.25 eV": 24, "1.5 eV": 24, "2 eV": 22, "3 eV": 12, "5 eV": 7.1}, "colour_CIELAB": {"L*": 78, "a*": -1, "b*": 2, "C*": 2}, "sunlight_absorbed_by_an_opaque_piece_percent": 44, "daylight_through_a_10_nm_film_percent": 22, "width_of_hyperbolic_range_eV": 0.0, "absorption_of_a_small_sphere_in_water_um2_per_um3": {"400 to 700 nm": 15, "700 to 1350 nm": 5.6}, "mean_interband_ε2_from_800_to_2500_nm": 31}, "structure": {"cell": {"a": 7.327, "c": 4.716}, "sites": [["Y", "4g", 0.17, 0.67, 0], ["In", "4h", 0.3628, 0.8628, 0.5], ["Al", "2b", 0, 0, 0.5]], "relaxed_in": "r²SCAN", "starting_structure": "a calculated one from the Alexandria database"}, "ground_state": {"method": "r²SCAN", "program": "dft", "energy_above_hull_meV_per_atom": 78, "magnetic_order": "none"}, "notes_on_the_results": {"notes": ["The mean ε₁ first rises through zero at 0.81 eV, but with an ε₂ of 36 that is too damped to count as a plasmon. The lowest zero that is sharp, or has little loss, is the plasmon at 12.68 eV.", "Up to 8 eV, the mean ε₂ of the transitions between bands has a local peak of 46 at 0.5 eV. It is already over 1 at 0.3 eV, the lowest energy that is looked at, so no onset is given. A clear window, in which it stays under 1 just above the plasmon, is looked for only where the plasmon lies under 5 eV.", "At 633 nm, by axis, ε is 0.25 + 28i across c and 0.79 + 12i along c. Depending on the polarisation, it reflects 59% across c and 44% along c, a contrast of 15 points.", "The absorption of a small sphere of it in water has no strong, clear peak between 0.5 and 5 eV, but rises to 77 μm² per μm³ by 5 eV. The sphere's plasmon needs ε₁ near −3.5 and a small ε₂.", "From 1.98 eV to 3.82 eV, ε₁ is negative for one polarisation and positive for another, and that is the widest of several such stretches. But to count as hyperbolic it has to be larger in size than ε₂ in both, and no such range is 0.05 eV wide. Within that stretch it comes nearest at 3.16 eV, where ε is −5.2 + 12i across c and 6.2 + 11i along c."]}, "run_times": {"this_property": ["r²SCAN single point with independent-particle optics (10 atoms, 216 k-points, 143 bands, k·p interpolation between the k-points): 2.4 min on 4 vCPUs (Intel Xeon)."]}}